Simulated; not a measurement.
{"formula": "BaSrAg2P2", "space_group": "P-3m1", "property": "spin–orbit splittings at the band edges", "method": {"name": "r²SCAN with spin–orbit coupling", "program": "dft", "known_error": "In our tests on 11 semiconductors with no atom heavier than tellurium, r²SCAN's split-off energies were typically 5% under the measured ones (in Carrier and Wei, arXiv:cond-mat/0403409), while its gaps are usually too narrow, and its spin splittings have had only one test against measurement (Sakano et al., arXiv:1205.3005)."}, "notes": ["The bands, and so the gap, were made self-consistent with spin–orbit coupling, with no atom moved.", "The crystal has an inversion, which with time reversal keeps every level twofold, so no band's spins are split."], "caution": "The crystal's structure or ground state is in some doubt; see the notes after the results.", "values": {"r²SCAN_gap_without_the_coupling_eV": 0.4, "r²SCAN_gap_with_the_coupling_eV": 0.38, "valence_top_at": "Γ", "conduction_bottom_at": "L", "valence_spin_splitting_meV": 0, "valence_spin_splitting_coefficient_α_eV_Å": 0, "conduction_spin_splitting_meV": 0, "conduction_spin_splitting_coefficient_α_eV_Å": 0}, "structure": {"cell": {"a": 4.438, "c": 8.541}, "sites": [["Ba", "1a", 0, 0, 0], ["Sr", "1b", 0, 0, 0.5], ["Ag", "2d", "1/3", "2/3", 0.2654], ["P", "2d", "1/3", "2/3", 0.739]], "relaxed_in": "r²SCAN+rVV10", "starting_structure": "a calculated one from the Open Quantum Materials Database"}, "ground_state": {"method": "r²SCAN+rVV10", "program": "dft", "energy_above_hull_meV_per_atom": 0, "magnetic_order": "none"}, "notes_on_the_results": {"notes": ["Without the coupling, neither edge is a threefold level that lies clear of the other bands, so no split-off energy is given.", "The remaining notes are on the crystal's structure and ground state.", "In r²SCAN+rVV10, a gap as narrow as this crystal's is often half the real one, or less."]}, "run_times": {"this_property": ["r²SCAN single point, 2 runs (6 atoms): 3 s (75 k-points) and 7 s (375 k-points) on 4 vCPUs.", "r²SCAN single point with band energies, 2 runs (6 atoms, 196 k-points): 7 s (bands at 38 k-points) and 12 s (bands at 118 k-points) on 4 vCPUs (Intel Xeon).", "r²SCAN+SOC single point with band energies (6 atoms, 144 k-points, with a search for the band edges): 29 s on 16 vCPUs (AMD EPYC).", "Together these used 9.7 vCPU-minutes."]}}